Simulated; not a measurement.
{"formula": "YScZn", "space_group": "P6_3/mmc", "property": "electric field gradients and quadrupole couplings", "method": {"name": "r²SCAN", "program": "dft", "known_error": "In our tests on 74 crystals, 83 quadrupole couplings of various elements lay typically 10% from the measured ones, and within 25% four times in five, though small ones can be far off."}, "notes": ["The gradients are for atoms at rest. Vzz is the tensor's principal value of largest size. A coupling is the size of eQVzz/h, for the isotope's tabulated quadrupole moment Q (Stone, IAEA, INDC(NDS)-0833, 2021)."], "caution": "Some of these results are doubtful; see the notes after them.", "values": {"sites": {"Y": {"Vzz_1e21_V_per_m2": -2.34, "asymmetry": 0.0}, "Sc": {"Vzz_1e21_V_per_m2": -3.34, "asymmetry": 0.0, "Vzz_axis": "along c (towards a neighbouring Sc)", "isotope": "45Sc", "quadrupole_coupling_size_MHz": 17.8, "highest_NQR_line_MHz": 3.8}, "Zn": {"Vzz_1e21_V_per_m2": -0.91, "asymmetry": 0.0, "isotope": "67Zn", "quadrupole_coupling_size_MHz": 2.7, "highest_NQR_line_MHz": 0.809}}}, "structure": {"cell": {"a": 4.973, "c": 6.415}, "sites": [["Y", "2c", "1/3", "2/3", 0.25], ["Sc", "2a", 0, 0, 0], ["Zn", "2d", "1/3", "2/3", 0.75]], "relaxed_in": "r²SCAN", "starting_structure": "a calculated one from the Alexandria database"}, "ground_state": {"method": "r²SCAN", "program": "dft", "energy_above_hull_meV_per_atom": 40, "magnetic_order": "none"}, "notes_on_the_results": {"notes": ["At Y and Zn, a coarser mesh of k-points may change the gradient by up to a quarter, or by 0.04 × 10²¹ V/m² where it is small.", "The remaining notes are on the crystal's structure and ground state.", "Another structure of this formula, one from OQMD in space group Pnma, lies 36 meV per atom below the crystal."]}, "run_times": {"this_property": ["r²SCAN single point with electric field gradients (6 atoms, 3,757 k-points): 11 s on 16 vCPUs (Intel Xeon).", "r²SCAN single point with electric field gradients (6 atoms, 1,690 k-points): 19 s on 4 vCPUs (Intel Xeon).", "Together these used 4.2 vCPU-minutes."]}}